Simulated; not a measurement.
{"material": "amorphous SiO₂/largely crystalline HfO₂ with an oxide layer of 75% Ce and 25% Ac", "family": "dipole layers between amorphous silica and largely crystalline hafnia", "design": {"dopant": "Ac", "codopant": "Ce", "share": 75}, "added_cations_1e14_per_cm2": {"Ac": 1.81, "Ce": 5.44}, "method": "Learned potentials made this structure. NEP89 quenched the two films, and PET-MAD relaxed them, and then, with every mass set to 25 u, melted the middle of the stack at 5000 K, held it at 3200 K for 4.5 ps, cooled it to 1400 K in 9 ps and then to 100 K, and relaxed it. r²SCAN at 500 eV (PAW, Γ point, dipole correction) then relaxed it for up to 12 steps, towards 0.12 eV/Å. Atoms tagged 0 stayed where the potentials put them, and those tagged 2 moved as one body. The undoped stacks' and crystalline oxides' values were calculated beforehand in the DFT code, with the same PAW files. A threshold shift is the vacuum step of a blank, which is the same stack with a layer of HfO₂, less this stack's.", "check_against_measurements": "This method missed its check: for six elements, differences between mean shifts were 0.32 V off, where 0.25 was allowed and predicting no change gives 0.44. That supports a large change's direction, and not its size. The other quantities are unchecked. No measured shift was compared for Ac. No measured shift was compared for Ce.", "limits": "There is no silicon channel, gate metal or fixed charge, and the layer was put at the interface by hand. The potentials have no explicit long-range electrostatics. PET-MAD's energies favour large dipoles more than r²SCAN's do, so it probably exaggerates differences between layers. The slab's free faces can set its gap. The melt's height is fixed by an assumed volume for each oxide, which the added thickness mostly repeats.", "note": "This is one small glass. Its step scatters from glass to glass by 0.6 to 1.2 V, depending on the layer, so only the mean of many is a prediction. A state's shares are as the DFT code divides it among the atoms, and another division would give other shares.", "zero_of_the_shifts": "The blank only adds HfO₂ to HfO₂, which should shift nothing, yet its vacuum step lies 0.26 ± 0.05 V from that of the stack with no layer, for an unknown cause. So the zero of these shifts is unsure by about that much, and those from the blank were mostly more negative than the measured ones.", "threshold_shift_of_all_cells_V": {"mean": -0.595, "standard_error": 0.069, "cells": 121, "mean_from_the_stack_with_no_layer": -0.328}, "r2SCAN": {"vacuum_step_hafnia_less_silica_eV": -0.774, "slab_gap_eV": 0.791, "highest_filled_state_shares": {"O": 0.91, "Si": 0.0, "Hf": 0.04, "Ce": 0.04, "Ac": 0.0}, "lowest_empty_state_shares": {"O": 0.03, "Si": 0.0, "Hf": 0.0, "Ce": 0.96, "Ac": 0.0}, "threshold_shift_V": -0.516, "largest_force_left_eV_per_angstrom": 0.094, "dopants": {"Ac": {"effective_coordination_number": 6.83, "oxygen_bond_angstrom": 2.604, "share_of_its_oxygens_on_Si": 0.33, "share_of_its_oxygens_on_Hf": 0.8}, "Ce": {"effective_coordination_number": 4.52, "oxygen_bond_angstrom": 2.203, "share_of_its_oxygens_on_Si": 0.56, "share_of_its_oxygens_on_Hf": 0.44}}, "Si_O_Si_bridges": 38, "oxygens_on_one_Si": 20, "O_O_bonds": 0}, "structure_from_the_learned_potentials": {"cell_angstrom": [10.5, 10.5, 30.0], "elements": "O O O Si O Si Si Si Si O O O Si O O Si O O Si O Si O O Si O Si O Si O Si O O O O O Si O O Si O Si O O O O O O Si O O O O O O O Si O Si Si Si Si O Si O O O O O Si O O O O Hf O Hf Hf O O O O O O O O O Hf Hf O O O Hf O Hf O O O O Hf O Hf O O O Hf O Hf Hf O O O O Hf Hf Hf O Hf Hf O Hf O O O Hf Hf Hf O O O Hf O Hf O O O O O O O O Hf O O O O Ce Ce O O O O O O O Ce O Ac O O O O O Ce Ce Ce Ac O", "tags": "10100111100101111100001100001000111111010101001000010001111010110101010022122122122221112121112222212211211121221221111211112212122111212111122211111111111111111111111", "positions_angstrom": [[6.283, 6.352, 11.35], [8.64, 5.703, 7.748], [2.456, 9.786, 9.391], [5.654, 4.928, 6.938], [6.681, 10.021, 9.047], [6.128, 1.026, 9.342], [3.948, 6.018, 14.77], [2.448, 6.195, 11.865], [1.496, 4.747, 9.489], [6.353, 4.644, 8.384], [8.553, 8.902, 7.629], [3.358, 10.474, 12.49], [1.719, 0.686, 8.729], [9.55, 1.93, 11.623], [7.579, 7.899, 9.911], [9.04, 0.98, 16.071], [4.789, 1.202, 10.215], [2.439, 6.233, 15.395], [2.967, 1.622, 6.16], [2.766, 3.223, 5.848], [8.082, 9.222, 9.127], [2.188, 3.916, 8.217], [9.16, 10.171, 9.897], [5.925, 2.777, 13.067], [8.873, 7.211, 5.6], [7.969, 4.474, 8.594], [9.904, 9.843, 5.588], [2.728, 4.519, 6.802], [8.474, 5.14, 12.596], [0.227, 0.651, 6.13], [0.451, 7.987, 6.97], [4.494, 1.259, 5.666], [1.711, 2.425, 13.049], [4.839, 7.381, 14.946], [8.13, 4.627, 10.167], [3.126, 8.302, 9.574], [1.494, 1.579, 10.017], [5.994, 9.026, 11.821], [8.563, 2.838, 6.207], [6.174, 1.212, 12.666], [8.208, 5.837, 6.177], [7.406, 1.601, 10.194], [2.876, 1.287, 7.754], [8.224, 10.304, 12.225], [8.455, 3.114, 7.82], [5.592, 3.574, 6.072], [3.645, 6.219, 13.052], [9.53, 8.482, 6.416], [0.432, 0.506, 7.745], [6.58, 5.996, 6.13], [1.726, 0.815, 5.467], [2.602, 7.676, 11.068], [4.114, 5.325, 7.064], [0.811, 6.047, 8.756], [7.326, 1.817, 5.791], [6.135, 7.823, 10.66], [6.712, 3.189, 14.39], [6.743, 10.209, 12.812], [2.542, 9.509, 16.422], [1.43, 6.865, 7.504], [8.631, 0.816, 10.969], [1.761, 5.754, 6.353], [7.287, 5.034, 11.522], [0.417, 4.047, 10.421], [8.563, 4.352, 5.521], [2.689, 5.14, 10.613], [5.712, 1.647, 7.905], [4.757, 8.054, 9.792], [5.797, 2.002, 6.334], [8.984, 9.886, 15.81], [2.737, 7.598, 8.134], [9.898, 2.016, 5.826], [8.159, 3.146, 22.719], [9.633, 10.145, 24.104], [4.513, 8.243, 20.178], [9.635, 3.145, 24.104], [1.796, 8.395, 23.001], [6.985, 8.536, 20.868], [0.429, 4.893, 24.471], [2.909, 6.645, 22.716], [10.204, 1.286, 17.211], [5.63, 6.647, 22.522], [8.488, 1.396, 24.532], [3.237, 4.895, 24.53], [8.158, 6.648, 22.72], [8.953, 7.338, 16.54], [5.429, 3.581, 20.266], [1.421, 1.274, 18.834], [0.428, 8.396, 24.474], [6.839, 4.902, 20.88], [5.629, 10.145, 22.523], [5.47, 10.196, 20.4], [5.791, 3.122, 18.318], [0.559, 6.566, 20.355], [0.382, 3.144, 22.516], [5.677, 1.395, 24.479], [2.911, 3.145, 22.716], [8.488, 8.397, 24.533], [4.383, 3.144, 24.106], [6.267, 9.64, 14.232], [7.046, 1.396, 23.008], [3.236, 1.396, 24.529], [9.496, 2.124, 15.017], [1.555, 1.782, 20.766], [7.048, 4.896, 23.006], [6.943, 6.686, 18.529], [2.712, 8.639, 19.341], [8.783, 5.912, 18.076], [0.38, 10.144, 22.517], [10.276, 4.56, 14.671], [0.38, 6.646, 22.517], [8.489, 4.898, 24.531], [5.93, 6.727, 20.264], [7.044, 8.397, 23.009], [1.798, 4.894, 23.001], [4.497, 5.264, 19.78], [9.978, 8.938, 17.465], [10.33, 3.392, 16.47], [9.786, 7.52, 19.044], [4.38, 10.145, 24.107], [1.535, 8.283, 20.956], [9.576, 5.08, 19.847], [1.498, 4.828, 20.888], [6.582, 3.097, 16.349], [1.797, 1.396, 23.0], [9.634, 6.646, 24.104], [3.429, 8.574, 17.385], [5.678, 4.895, 24.476], [0.626, 3.247, 18.506], [4.381, 6.644, 24.106], [5.632, 3.144, 22.522], [4.438, 1.388, 18.142], [4.547, 4.764, 15.576], [4.893, 1.657, 20.283], [3.236, 8.395, 24.528], [8.395, 9.725, 18.411], [0.428, 1.396, 24.472], [7.187, 0.865, 20.853], [8.288, 4.147, 17.037], [5.725, 10.268, 18.389], [0.072, 3.346, 20.45], [2.908, 10.146, 22.716], [8.157, 10.146, 22.72], [5.676, 8.395, 24.481], [0.821, 9.765, 18.812], [8.961, 10.197, 20.398], [2.966, 1.944, 14.848], [3.225, 9.882, 14.998], [3.034, 2.667, 18.6], [1.094, 8.786, 16.155], [0.194, 5.423, 17.043], [4.3, 2.799, 13.222], [3.301, 0.056, 19.444], [1.946, 6.762, 18.931], [4.087, 8.774, 13.348], [1.071, 5.981, 12.677], [2.808, 4.883, 17.728], [6.278, 3.801, 11.861], [1.81, 3.233, 16.0], [2.534, 0.573, 17.027], [4.816, 1.918, 16.187], [9.691, 1.556, 19.976], [10.242, 3.753, 12.456], [3.123, 1.809, 11.39], [0.31, 6.47, 15.048], [6.638, 8.973, 16.607], [7.505, 1.352, 16.536]]}, "structure_after_r2SCAN": {"cell_angstrom": [10.5, 10.5, 30.0], "elements": "O O O Si O Si Si Si Si O O O Si O O Si O O Si O Si O O Si O Si O Si O Si O O O O O Si O O Si O Si O O O O O O Si O O O O O O O Si O Si Si Si Si O Si O O O O O Si O O O O Hf O Hf Hf O O O O O O O O O Hf Hf O O O Hf O Hf O O O O Hf O Hf O O O Hf O Hf Hf O O O O Hf Hf Hf O Hf Hf O Hf O O O Hf Hf Hf O O O Hf O Hf O O O O O O O O Hf O O O O Ce Ce O O O O O O O Ce O Ac O O O O O Ce Ce Ce Ac O", "tags": "10100111100101111100001100001000111111010101001000010001111010110101010022122122122221112121112222212211211121221221111211112212122111212111122211111111111111111111111", "positions_angstrom": [[6.115, 6.417, 11.263], [8.64, 5.703, 7.748], [2.394, 9.786, 9.371], [5.654, 4.928, 6.938], [6.681, 10.021, 9.047], [6.101, 1.021, 9.342], [3.61, 6.145, 14.672], [2.278, 6.203, 11.791], [1.408, 4.709, 9.438], [6.353, 4.644, 8.384], [8.553, 8.902, 7.629], [3.277, 10.808, 12.468], [1.719, 0.686, 8.729], [9.515, 1.862, 11.634], [7.538, 7.909, 9.906], [8.434, 1.099, 15.857], [4.751, 1.191, 10.194], [2.062, 6.29, 15.204], [2.967, 1.622, 6.16], [2.766, 3.223, 5.848], [8.082, 9.222, 9.127], [2.188, 3.916, 8.217], [9.141, 10.139, 9.947], [5.726, 2.918, 12.944], [8.873, 7.211, 5.6], [7.969, 4.474, 8.594], [9.904, 9.843, 5.588], [2.728, 4.519, 6.802], [8.235, 5.24, 12.568], [0.227, 0.651, 6.13], [0.451, 7.987, 6.97], [4.494, 1.259, 5.666], [1.528, 2.684, 12.787], [4.42, 7.565, 14.802], [8.083, 4.653, 10.178], [3.088, 8.329, 9.534], [1.476, 1.596, 9.998], [5.844, 9.12, 11.713], [8.563, 2.838, 6.207], [6.118, 1.37, 12.644], [8.208, 5.837, 6.177], [7.379, 1.598, 10.19], [2.876, 1.287, 7.754], [8.044, 10.299, 12.24], [8.455, 3.114, 7.82], [5.592, 3.574, 6.072], [3.434, 6.178, 12.97], [9.53, 8.482, 6.416], [0.432, 0.506, 7.745], [6.58, 5.996, 6.13], [1.726, 0.815, 5.467], [2.545, 7.676, 11.0], [4.114, 5.325, 7.064], [0.811, 6.047, 8.756], [7.326, 1.817, 5.791], [6.06, 7.898, 10.596], [6.41, 3.51, 14.239], [6.521, 10.315, 12.738], [1.961, 9.489, 16.136], [1.43, 6.865, 7.504], [8.561, 0.779, 10.998], [1.761, 5.754, 6.353], [7.107, 5.107, 11.446], [0.26, 3.971, 10.223], [8.563, 4.352, 5.521], [2.555, 5.068, 10.616], [5.712, 1.647, 7.905], [4.706, 8.122, 9.708], [5.797, 2.002, 6.334], [8.365, 10.005, 15.595], [2.737, 7.598, 8.134], [9.898, 2.016, 5.826], [7.409, 3.254, 22.453], [8.883, 10.253, 23.838], [3.817, 8.3, 19.931], [8.884, 3.253, 23.838], [1.045, 8.503, 22.735], [6.268, 8.637, 20.604], [-0.322, 5.001, 24.206], [2.158, 6.753, 22.45], [9.619, 1.355, 17.003], [4.879, 6.755, 22.256], [7.737, 1.504, 24.266], [2.486, 5.003, 24.264], [7.407, 6.756, 22.454], [8.406, 7.422, 16.256], [4.809, 3.659, 20.036], [0.888, 1.368, 18.483], [-0.322, 8.504, 24.209], [6.179, 5.023, 20.629], [4.878, 10.253, 22.257], [4.711, 10.268, 20.157], [5.189, 3.231, 18.085], [-0.105, 6.661, 20.097], [-0.368, 3.252, 22.25], [4.926, 1.503, 24.213], [2.16, 3.253, 22.45], [7.738, 8.505, 24.267], [3.632, 3.252, 23.84], [5.818, 9.757, 14.072], [6.296, 1.504, 22.742], [2.485, 1.504, 24.263], [9.006, 2.178, 14.781], [0.73, 1.784, 20.425], [6.297, 5.004, 22.74], [6.316, 6.783, 18.257], [2.033, 8.711, 19.083], [8.167, 6.04, 17.802], [-0.371, 10.252, 22.251], [9.997, 4.594, 14.418], [-0.37, 6.754, 22.251], [7.739, 5.006, 24.266], [5.274, 6.83, 20.021], [6.294, 8.505, 22.743], [1.048, 5.002, 22.735], [3.86, 5.334, 19.54], [9.38, 9.052, 17.216], [9.826, 3.455, 16.208], [9.183, 7.614, 18.74], [3.629, 10.253, 23.841], [0.833, 8.4, 20.683], [8.916, 5.188, 19.536], [0.807, 4.928, 20.635], [6.022, 3.357, 16.158], [1.046, 1.504, 22.734], [8.883, 6.754, 23.838], [2.848, 8.61, 17.135], [4.927, 5.002, 24.21], [0.035, 3.331, 18.228], [3.63, 6.752, 23.84], [4.882, 3.252, 22.256], [3.928, 1.481, 17.858], [4.299, 4.978, 15.547], [4.204, 1.76, 20.001], [2.485, 8.503, 24.262], [7.803, 9.8, 18.19], [-0.322, 1.504, 24.206], [6.41, 0.996, 20.633], [7.774, 4.287, 16.758], [5.134, 10.364, 18.173], [-0.619, 3.438, 20.149], [2.157, 10.254, 22.451], [7.406, 10.254, 22.454], [4.926, 8.503, 24.216], [0.256, 9.856, 18.487], [8.231, 10.464, 20.155], [2.502, 1.893, 14.586], [2.571, 9.772, 14.659], [2.446, 2.69, 18.273], [0.505, 8.763, 15.893], [-0.308, 5.519, 16.746], [4.098, 2.908, 13.077], [2.695, 0.128, 19.147], [1.308, 6.842, 18.694], [3.811, 8.952, 13.131], [0.835, 6.076, 12.479], [2.262, 4.967, 17.532], [6.074, 3.86, 11.664], [1.306, 3.169, 15.736], [1.988, 0.57, 16.663], [4.274, 2.047, 15.891], [8.659, 1.911, 19.782], [10.019, 3.827, 12.274], [3.101, 2.166, 11.207], [-0.126, 6.552, 14.857], [6.072, 8.937, 16.46], [6.941, 1.579, 16.308]]}, "run_times": ["melt and quench of 2 cells with the learned potential PET-MAD, 64 runs (167 atoms): 2,176 to 5,663 s each on 4 vCPUs (AMD EPYC, Intel Xeon).", "r²SCAN relaxation, 126 runs (167 atoms): 623 to 8,731 s each on 16 vCPUs (AMD EPYC, Intel Xeon).", "HSE06 single point, 4 runs (167 atoms): 1,169 to 1,828 s each on 16 vCPUs (AMD EPYC, Intel Xeon).", "r²SCAN relaxation, with no result as it passed its time limit: 21,604 s on 16 vCPUs (Intel Xeon)."]}